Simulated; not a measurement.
{"formula": "Ir2PtZn6", "space_group": "P6/mmm", "property": "optical response and colour of a metal", "method": {"name": "r²SCAN", "program": "dft", "known_error": "In our tests on 21 metals, its reflectance near 633 nm missed the measured one by 4 percentage points in the median, but by 19 to 28 in copper, TiN and AuAl₂, and in an earlier test by 38 in VN."}, "notes": ["The spectrum is that of independent particles, without local fields or spin–orbit coupling. The free electrons' damping isn't calculated, but taken as 0.1 eV. The transitions between bands are smeared by 0.1 eV, and their lifetimes, which would smooth peaks and dips, are left out.", "A reflectance is a flat surface's at normal incidence, and the colour is that of its mirror reflection in daylight. They and ε are means over polarisations. The film is free-standing and has that mean ε, and the sunlight is AM1.5G. The sphere is far smaller than the wavelength, and a value for a range is a mean over photon energy.", "The lowest plasmon is taken as the first energy at which ε₁ rises through zero with an ε₂ under 2, or under 5 if that zero is sharp. The strongest peak of energy loss can lie far higher. Over 8 eV ε₁ often grazes zero, so the plasmon can be many eV wide, and another zero could have counted. Its energy hasn't been tested against measurement."], "structure": {"cell": {"a": 7.184, "c": 2.755}, "sites": [["Ir", "2c", "1/3", "2/3", 0], ["Pt", "1a", 0, 0, 0], ["Zn", "6k", 0.3355, 0, 0.5]], "relaxed_in": "r²SCAN", "starting_structure": "a calculated one from the Alexandria database"}, "values": {"unscreened_plasma_energy_of_free_electrons_eV": 5.65, "least_unscreened_plasma_energy_over_polarisations_eV": 5.21, "polarisation_of_plasmon_and_onset": "across c", "lowest_plasmon_eV": 14.84, "interband_onset_eV": null, "reflectance_percent": {"450 nm": 45, "550 nm": 53, "633 nm": 54, "650 nm": 55}, "permittivity_at_633_nm": {"ε1": -6.7, "ε2": 12}, "interband_ε2": {"0.5 eV": 58, "0.75 eV": 33, "1 eV": 27, "1.25 eV": 25, "1.5 eV": 18, "2 eV": 12, "3 eV": 6.9, "5 eV": 12}, "plasmonic_quality_−ε1/ε2_at_633_nm": 0.54, "colour_CIELAB": {"L*": 78, "a*": -1, "b*": 7, "C*": 7}, "sunlight_absorbed_by_an_opaque_piece_percent": 39, "daylight_through_a_10_nm_film_percent": 39, "width_of_hyperbolic_range_eV": 0.0, "absorption_of_a_small_sphere_in_water_um2_per_um3": {"400 to 700 nm": 21, "700 to 1350 nm": 7.2}, "mean_interband_ε2_from_800_to_2500_nm": 30}, "ground_state": {"method": "r²SCAN", "program": "dft", "energy_above_hull_meV_per_atom": 83, "magnetic_order": "none"}, "notes_on_the_results": {"notes": ["The free electrons' plasma energy is 5.65 eV (5.9 across c and 5.2 along c). The plasmon is given for light polarised across c, where the crystal conducts best. That polarisation's ε₁ first rises through zero at 3.54 eV, but with an ε₂ of 5.7 that is too damped to count as a plasmon. The lowest zero that is sharp, or has little loss, is the plasmon at 14.84 eV.", "Up to 8 eV, the mean ε₂ of the transitions between bands has a local peak of 14 at 5.2 eV. For light polarised across c, the ε₂ of the transitions between bands is already over 1 at 0.3 eV, the lowest energy that is looked at, so no onset is given. A clear window, in which it stays under 1 just above the plasmon, is looked for only where the plasmon lies under 5 eV.", "At 633 nm, by axis, ε is −12 + 16i across c and 3.4 + 6.0i along c. Depending on the polarisation, it reflects 68% across c and 27% along c, a contrast of 41 points.", "Between 0.5 and 5 eV, a small sphere of it in water absorbs with its most prominent peak at 3.29 eV, where its cross-section for each volume is 38 μm² per μm³ and ε is −1.3 + 6.2i for the polarisation that absorbs most. The sphere's plasmon needs ε₁ near −3.5 and a small ε₂.", "From 1.62 eV to 3.53 eV, ε₁ is negative for one polarisation and positive for another, and that is the widest of several such stretches. But to count as hyperbolic it has to be larger in size than ε₂ in both, and no such range is 0.05 eV wide. Within that stretch it comes nearest at 2.22 eV, where ε is −9.9 + 12i across c and 5.2 + 6.1i along c."]}, "run_times": {"this_property": ["r²SCAN single point with independent-particle optics (9 atoms, 576 k-points, 120 bands, k·p interpolation between the k-points): 2.4 min on 4 vCPUs (Intel Xeon)."]}}